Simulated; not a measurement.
{"formula": "Ca3Pd4In4", "space_group": "Immm", "property": "Bader charges", "method": {"name": "r²SCAN, with Bader's analysis of the density", "program": "our DFT code", "known_error": "In our tests on over 100 crystals, our DFT code's and VASP's mean charges of an element differed by 0.01 e in the median, and by about 0.3 e at most, in perchlorates, where our DFT code's match a calculation with all the electrons."}, "notes": ["Sites are numbered by element in the order of the structure's list, and are given only where an element's atoms differ by 0.05 e or more.", "A Bader charge is not an oxidation state: in a salt it's usually smaller, and in an alloy it also counts how the atoms share the space.", "Our own script averages the atoms' charges, and gives any maximum of the density on a bond between two like atoms of a non-metal or metalloid to those atoms.", "Electrons between the atoms, as in an electride, count as an atom's unless the density has a maximum there."], "structure": {"cell": {"a": 4.268, "b": 7.819, "c": 14.733}, "sites": [["Ca", "2a", 0, 0, 0], ["Ca", "4j", 0.5, 0, 0.3812], ["Pd", "4h", 0, 0.1829, 0.5], ["Pd", "4i", 0, 0, 0.2203], ["In", "8l", 0, 0.301, 0.329]], "relaxed_in": "r²SCAN", "starting_structure": "a calculated one from the Alexandria database"}, "values": {"mean_charges_e": {"Ca": 1.4, "Pd": -1.14, "In": 0.09}, "charges_of_unlike_sites_e": {"Ca1": 1.45, "Ca2": 1.38, "Pd1": -1.2, "Pd2": -1.08}, "mean_basin_volumes_Å3": {"Ca": 14.5, "Pd": 27.1, "In": 23.4}}, "ground_state": {"method": "r²SCAN", "program": "our DFT code", "energy_above_hull_meV_per_atom": 36, "magnetic_order": "none"}, "run_times": {"this_property": ["Our DFT code, r²SCAN single point with Bader charges (11 atoms, 384 k-points): 52 s on 4 vCPUs (AMD EPYC)."]}}